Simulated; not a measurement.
{"formula": "Cs3AcBi2Se6", "space_group": "C2/m", "property": "refractive index and optical absorption", "method": {"name": "r²SCAN with spin–orbit coupling, by independent particles, with the shift that would give HSE06's gap without the coupling, and without excitons, local fields or phonons", "program": "dft", "known_error": "In our tests it missed 15 measured gaps of compounds of Tl, Pb or Bi by 0.4 eV on average, mostly too low, and eight refractive indices were 4% too high."}, "notes": ["Each transition is smeared by 0.1 eV, which limits how well an onset is placed.", "The remaining notes are on the crystal's structure and ground state.", "Without spin–orbit coupling, the gap in r²SCAN+rVV10 of a compound of Pb, Bi or Po can be far wider than the real one, as it is in PbTe and Bi₂Te₃.", "With spin–orbit coupling a gap in r²SCAN+rVV10 is usually too narrow, so it needn't be nearer the real one than the gap without."], "caution": "Some of these results are doubtful; see the notes after them.", "values": {"refractive_index_at_long_wavelengths": 2.73, "electronic_permittivity": 7.44, "refractive_index_at_589_nm": 3.4, "refractive_index_at_589_nm_by_polarisation": {"perpendicular to the ab plane": 3.07, "along b": 3.54, "along a": 3.56}, "birefringence_at_long_wavelengths": 0.194, "birefringence_at_589_nm": 0.485, "abbe_number": null, "onset_of_direct_absorption_at_1_per_μm_eV": 2.17, "onset_above_band_gap_eV": 0.11, "onset_of_direct_absorption_at_10_per_μm_eV": 2.32, "direct_absorption_at_589_nm_per_μm": 0.34, "efficiency_of_an_ideal_solar_cell_0.5_μm_thick_by_direct_absorption_percent": 18.8}, "structure": {"cell": {"a": 7.623, "b": 13.203, "c": 8.738, "beta": 106.94}, "sites": [["Cs", "2a", 0, 0, 0], ["Cs", "4g", 0, 0.3359, 0], ["Bi", "4h", 0, 0.1668, 0.5], ["Ac", "2d", 0, 0.5, 0.5], ["Se", "4i", 0.2185, 0, 0.6949], ["Se", "8j", 0.2389, 0.3268, 0.6964]], "relaxed_in": "r²SCAN+rVV10", "starting_structure": "a calculated one from the Alexandria database"}, "ground_state": {"method": "r²SCAN+rVV10", "program": "dft", "energy_above_hull_meV_per_atom": 3, "magnetic_order": "none"}, "notes_on_the_results": {"notes": ["Every transition is moved up by 0.28 eV, which without the coupling would make the least direct gap 2.67 eV, as in HSE06. The coupling narrows r²SCAN's least direct gap by 0.60 eV, to 1.79 eV, which the shift makes 2.07 eV. It narrows r²SCAN's band gap by 0.61 eV, and the same change turns the 2.66 eV in HSE06 into 2.06 eV.", "The absorption at 589 nm is rough: near that height above the edge, a sum on this k-mesh without the coupling is up to 90% off the converged absorption. The absorption that is given below without the coupling is the converged one.", "The polarisations' onsets lie close together: their spread, from where one reaches 1 per μm to where all do, is 0.05 eV.", "Up to 9 eV, the mean ε₂, smoothed by 0.1 eV, has peaks of 11 at 3.1 eV, 11 at 4.6 eV and 5.3 at 7.1 eV.", "Light of 589 nm lies above the direct gap, so the index there is the real part of a complex one, which we haven't tested and which can change fast with the wavelength. The mean index rises by 0.3966 from 656 to 486 nm, for an Abbe number of 6.1, which doesn't count, since the crystal absorbs at or near those wavelengths.", "Sunlight (AM1.5G) offers 13.4 mA/cm² above the band gap of 2.06 eV, of which a film 500 nm thick on a mirror, with no reflection at its front, absorbs 11.7. With only the radiative loss of a perfect absorber with that gap, a film's efficiency would be 18.8%.", "Without the coupling, by the same functional and shift, absorption would reach 1 per μm at 2.90 eV, which is 0.24 eV above its band gap of 2.66 eV; the index at 589 nm would be 2.94; a film's efficiency would be 5.8%."]}, "run_times": {"this_property": ["r²SCAN single point, 2 runs (12 atoms): 25 s (3×3×3 k-mesh) and 63 s (100 k-points) on 4 vCPUs (Intel Xeon).", "r²SCAN single point with band energies, 2 runs (12 atoms, 3×3×3 k-mesh): 8 s (bands at 39 k-points) and 10 s (bands at 72 k-points) on 16 vCPUs (AMD EPYC).", "r²SCAN single point with band energies (12 atoms, 3×3×3 k-mesh, bands at 11 k-points): 55 s on 4 vCPUs (Intel Xeon).", "HSE06 single point with band energies (12 atoms, 3×3×3 k-mesh, bands at 7 k-points): 36 s on 32 vCPUs (Intel Xeon).", "r²SCAN+SOC single point with band energies (12 atoms, 3×3×3 k-mesh, with a search for the band edges over many further k-points): 16 min on 16 vCPUs (Intel Xeon).", "r²SCAN+SOC single point with independent-particle optics (12 atoms, 63 k-points, 504-point k-mesh for the optics, 168 empty bands): 84 min on 32 vCPUs (Intel Xeon).", "r²SCAN single point with independent-particle optics (12 atoms, 63 k-points, 504-point k-mesh for the optics, 84 empty bands): 3.7 min on 16 vCPUs (Intel Xeon).", "r²SCAN single point with independent-particle optics (12 atoms, 45 k-points, 84 empty bands, k·p interpolation between the k-points): 25 min on 4 vCPUs (Intel Xeon).", "Together these used 52 vCPU-hours."]}}